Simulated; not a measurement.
{"formula": "Sr6Ca2CoFe7O24", "space_group": "Cmm2", "property": "relaxed structure and formation energy", "method": {"name": "r²SCAN+U (U = 2.3 eV on Co and 2.5 eV on Fe)", "program": "dft", "known_error": "On oxides and halides with a U in our tests, it missed measured formation enthalpies by 0.03 eV per atom and volumes by 1% on average. Its competing phases and elements may have used any of our builds. Put on one zero, their energies agreed within 0.13 meV per atom in nine of ten, but about one magnetic run in fifty ended in another state."}, "notes": ["A learned potential took the relaxation's first steps, and DFT finished it. No distortion of lower symmetry was looked for, except any that an order of spins or orbitals brings, so the crystal may be unstable against one.", "The hull is built from a list of measured and predicted phases of these elements, in the same method. Most of those were relaxed by a learned potential and then loosely by DFT, which in a few left the potential's cell as it was.", "The energies of the metals with a U, and of O₂, F₂ and Cl₂, each have a shift that is fitted to measured formation enthalpies.", "The states at the Fermi level are averaged over about 0.1 eV.", "A label such as Sr1 counts that element's sites, in the structure's order.", "The formation energy is relative to fcc Sr (ferromagnetic in r²SCAN, unlike the real metal; the moments lower that metal by about 8 meV per Sr atom), fcc Ca, Co's fitted energy, Fe's fitted energy and O₂'s fitted energy.", "Our list of phases has no other structure of this formula, so none was compared.", "The relaxed crystal is itself among the listed phases, one from the Materials Project.", "r²SCAN+U can choose the wrong magnetic order, or give one to a crystal that really has none."], "caution": "Some of these results are doubtful; see the notes after them.", "structure": {"cell": {"a": 10.855, "b": 10.865, "c": 7.633}, "sites": [["Sr", "4d", 0.2502, 0, 0], ["Sr", "4d", 0.25, 0, 0.4964], ["Sr", "4e", 0, 0.2502, -0.0006], ["Ca", "4e", 0, 0.2512, 0.493], ["Co", "2a", 0, 0, 0.249], ["Fe", "2a", 0, 0, 0.7454], ["Fe", "2b", 0, 0.5, 0.2495], ["Fe", "2b", 0, 0.5, 0.7465], ["Fe", "4c", 0.25, 0.25, 0.2497], ["Fe", "4c", 0.25, 0.25, 0.7466], ["O", "2a", 0, 0, 0.0109], ["O", "2a", 0, 0, 0.4856], ["O", "2b", 0, 0.5, 0.4978], ["O", "2b", 0, 0.5, 0.9985], ["O", "4c", 0.25, 0.25, 0.5004], ["O", "4c", 0.25, 0.25, 0.9959], ["O", "8f", 0.1224, 0.124, 0.745], ["O", "8f", 0.1276, 0.1305, 0.2517], ["O", "8f", 0.1237, 0.3746, 0.2517], ["O", "8f", 0.1238, 0.3745, 0.7449]], "relaxed_in": "r²SCAN+U (U = 2.3 eV on Co and 2.5 eV on Fe)", "before_relaxation": {"source": "a calculated one from the Materials Project", "space_group": "Cmm2", "cell": {"a": 11.006, "b": 11.01, "c": 7.747}, "sites": [["Sr", "4d", 0.2499, 0, 0], ["Sr", "4d", 0.2499, 0, 0.4962], ["Sr", "4e", 0, 0.2499, 0], ["Ca", "4e", 0, 0.2503, 0.4956], ["Co", "2a", 0, 0, 0.2492], ["Fe", "2a", 0, 0, 0.7458], ["Fe", "2b", 0, 0.5, 0.2495], ["Fe", "2b", 0, 0.5, 0.7468], ["Fe", "4c", 0.25, 0.25, 0.2492], ["Fe", "4c", 0.25, 0.25, 0.7468], ["O", "2a", 0, 0, 0.0115], ["O", "2a", 0, 0, 0.4853], ["O", "2b", 0, 0.5, 0.499], ["O", "2b", 0, 0.5, 0.9971], ["O", "4c", 0.25, 0.25, 0.4979], ["O", "4c", 0.25, 0.25, 0.9982], ["O", "8f", 0.1225, 0.1243, 0.7448], ["O", "8f", 0.123, 0.1255, 0.2516], ["O", "8f", 0.1237, 0.3744, 0.2514], ["O", "8f", 0.1238, 0.3742, 0.7448]]}}, "values": {"formation_energy_eV_per_atom": -2.178, "energy_above_hull_meV_per_atom": 27, "band_gap_eV": 0.0, "states_at_fermi_level_per_eV_per_atom": 0.1, "unenhanced_sommerfeld_coefficient_mJ_per_K2_per_mol_of_atoms": 0.23, "density_g_per_cm3": 5.31, "volume_Å3_per_atom": 11.25, "magnetic_order": "ferromagnetic", "kind_of_order_is_decided_in_this_method": true, "net_moment_μB_per_formula_unit": 31.0, "dimensions_of_bonding": 3, "is_polar": true, "nearest_neighbours_Å": {"Co–O": 1.81, "Fe–O": 1.86, "Ca–O": 2.64, "Sr–O": 2.69}, "neighbours": {"Sr1, Sr2 and Sr3": "12 O at 2.69 to 2.74 Å [SrO₁₂ cuboctahedron]", "Ca": "12 O at 2.64 to 2.73 Å [CaO₁₂ cuboctahedron]", "Co": "6 O (1 at 1.81, 1 at 1.82 and 4 at 1.98 Å) [CoO₆ octahedron]", "Fe1, Fe2, Fe3 and Fe5": "6 O at 1.88 to 2.03 Å [FeO₆ octahedron]", "Fe4": "6 O at 1.86 to 1.94 Å [FeO₆ octahedron]", "O1": "1 Co at 1.82 Å, 1 Fe at 2.03 Å (Co–O–Fe 180°) and 4 Sr at 2.72 Å", "O2": "1 Co at 1.81 Å, 1 Fe at 1.98 Å (Co–O–Fe 180°), 2 Sr at 2.72 Å and 2 Ca at 2.73 Å", "O3 and O5": "2 Fe at 1.88 to 1.91 Å (180° apart), 2 Ca at 2.70 to 2.71 Å and 2 Sr at 2.71 to 2.72 Å", "O4 and O6": "2 Fe at 1.90 to 1.94 Å (180° apart) and 4 Sr at 2.71 to 2.72 Å", "O7, O9 and O10": "2 Fe at 1.89 to 1.95 Å (179° apart), 3 Sr at 2.69 to 2.74 Å and 1 Ca at 2.64 to 2.72 Å", "O8": "1 Fe at 1.86 Å, 1 Co at 1.98 Å (Fe–O–Co 178°), 1 Ca at 2.65 Å and 3 Sr (1 at 2.70, 1 at 2.71 and 1 at 2.73 Å)"}, "shortest_distances_of_other_pairs_Å": {"Ca–Fe": 3.28, "Sr–Fe": 3.3, "Ca–Co": 3.3, "Sr–Co": 3.31, "Sr–Ca": 3.77, "Sr–Sr": 3.79, "Co–Fe": 3.79, "Fe–Fe": 3.79}, "lowest_mixture_of_other_formulas": [{"formula": "SrFeO3", "space_group": "Pm-3m", "share_of_atoms": 0.75, "formation_energy_eV_per_atom": -2.236, "structure_is_from": "the Materials Project"}, {"formula": "CaFeO3", "space_group": "Pnma", "share_of_atoms": 0.125, "formation_energy_eV_per_atom": -2.231, "structure_is_from": "the Materials Project"}, {"formula": "CaCo2O4", "space_group": "Pmmn", "share_of_atoms": 0.087, "formation_energy_eV_per_atom": -1.879, "structure_is_from": "the Materials Project"}, {"formula": "CaO2", "space_group": "C2/c", "share_of_atoms": 0.037, "formation_energy_eV_per_atom": -2.259, "structure_is_from": "OQMD"}], "energy_above_that_mixture_meV_per_atom": 27}, "notes_on_the_results": {"notes": ["Through its 12 O, Sr1 shares faces with 6 Sr, 1 Co and 7 Fe, and corners with 4 Sr and 8 Ca. Through its 12 O, Sr2 shares faces with 2 Sr, 4 Ca, 1 Co and 7 Fe, and corners with 12 Sr. Through its 12 O, Sr3 shares faces with 4 Sr, 2 Ca, 1 Co and 7 Fe, and corners with 12 Sr. Through its 12 O, Ca shares faces with 6 Sr, 1 Co and 7 Fe, and corners with 8 Sr and 4 Ca. Through its 6 O, Co shares faces with 6 Sr and 2 Ca, and corners with 6 Fe. Through their 6 O, Fe1 and Fe4 each share faces with 6 Sr and 2 Ca, and corners with 2 Co and 4 Fe (Fe–O–Fe 179 to 180°). Through their 6 O, Fe2, Fe3 and Fe5 each share faces with 6 Sr and 2 Ca, and corners with 6 Fe (Fe–O–Fe 179 to 180°).", "Occupations of the d shells' natural orbitals, out of 1 for each spin, with U = 2.3 eV on Co and 2.5 eV on Fe: Co, majority 1.00 × 3, 0.94, 0.86 and minority 0.99, 0.39, 0.27, 0.26, 0.22; Fe1, majority 1.00 × 3, 0.92, 0.84 and minority 0.30, 0.25, 0.18, 0.17 × 2; Fe2, majority 1.00 × 3, 0.86 × 2 and minority 0.29 × 2, 0.18, 0.17 × 2; Fe3, majority 1.00 × 3, 0.86 × 2 and minority 0.29 × 2, 0.17 × 3. Other sites are left out.", "The electrons with a U may settle in several states, and this is the lowest that a search found in this cell.", "The crystal comes out as a metal with its U, which suits insulators: a U favours moments, and an order of charges or orbitals that would open a gap can be missed."]}, "run_times": {"relaxation_and_ground_state": ["The learned potential PET-OMat, first guess at the structure, which DFT may not use (40 atoms): 9 s on 4 vCPUs (Intel Xeon).", "r²SCAN+U single point, 15 runs (spin-polarised): from 26 s (40 atoms, 16 k-points, light settings) to 4.7 min (40 atoms, 3×3×3 k-mesh) on 4 vCPUs, summing to 31 min.", "r²SCAN+U single point (80 atoms, 3×3×3 k-mesh, spin-polarised, light settings): 55 s on 16 vCPUs (AMD EPYC).", "r²SCAN+U single point (40 atoms, 200 k-points, spin-polarised): 7 s on one H100 GPU.", "r²SCAN+U search for the lowest filling of the orbitals (40 atoms, 8 k-points, spin-polarised, light settings): 7.5 min on 16 vCPUs (AMD EPYC).", "r²SCAN+U search for the lowest filling of the orbitals (40 atoms, 8 k-points, spin-polarised, light settings): 36 s on 4 vCPUs (AMD EPYC 9R45).", "r²SCAN+U relaxation, 2 runs (40 atoms, spin-polarised): 2.4 min (200 k-points, 6 steps) and 2.5 min (96 k-points, 7 steps) on 16 vCPUs.", "r²SCAN+U single point (40 atoms, 54 k-points, light settings): 4.0 min on 16 vCPUs (Intel Xeon).", "r²SCAN+U single point, 50 runs (spin-polarised): from 29 s (40 atoms, 54 k-points, light settings) to 6.7 min (80 atoms, 100 k-points) on 16 vCPUs (Intel Xeon), summing to 1.9 h.", "r²SCAN+U relaxation, 2 runs (spin-polarised): 2.7 min (40 atoms, 96 k-points, 10 steps) and 3.5 min (80 atoms, 48 k-points, 7 steps) on 16 vCPUs (Intel Xeon).", "r²SCAN+U single point with band energies (40 atoms, 200 k-points, bands at 88 k-points, spin-polarised): 6.1 min on 16 vCPUs (Intel Xeon).", "r²SCAN+U single point with band energies (40 atoms, 200 k-points, bands at 9 k-points, spin-polarised): 7 s on one H100 GPU.", "Together these used 41 vCPU-hours and 14 s of an H100."]}}